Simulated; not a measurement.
{"formula": "C24H10F10Hg", "space_group": "P-1", "property": "relaxed structure and formation energy", "method": {"name": "r²SCAN+rVV10", "program": "dft", "known_error": "On molecular and organic crystals with hydrogen in our tests, none with a Hubbard U, it put 14 formation energies 0.1 eV per atom below their measured enthalpies, and made volumes 5% too small, on average. Its competing phases and elements may have used any of our builds. Put on one zero, their energies agreed within 0.13 meV per atom in nine of ten, but about one magnetic run in fifty ended in another state."}, "notes": ["The values with spin–orbit coupling rest on a further run, with no atom moved. All the others leave it out.", "The hull is built from a list of measured and predicted phases of these elements, in the same method. Most of those were relaxed by a learned potential and then loosely by DFT, which in a few left the potential's cell as it was.", "The formation energy leaves out zero-point energy, which matters with so much hydrogen.", "The cohesive energy is relative to free atoms, and not to free molecules.", "An organic compound can lie far above the hull and still keep, since its bonds change only over high barriers.", "The groups are judged by their atoms' distances, and leave out bonds to metals.", "A label such as C1 counts that element's sites, in the structure's order.", "Our list of phases has no other structure of this formula, so none was compared.", "In a crystal of molecules, the gap in r²SCAN+rVV10 was typically 35 to 45% narrower than by G₀W₀ in our tests."], "structure": {"cell": {"a": 6.04, "b": 7.669, "c": 10.748, "alpha": 90.86, "beta": 99.52, "gamma": 99.73}, "sites": [["Hg", "1a", 0, 0, 0], ["C", "2i", 0.0252, 0.2062, 0.7644], ["C", "2i", 0.042, 0.7023, 0.7548], ["C", "2i", 0.0393, 0.4622, 0.0611], ["C", "2i", 0.0476, 0.7302, 0.3525], ["C", "2i", 0.1152, 0.6368, 0.8714], ["C", "2i", 0.1202, 0.9001, 0.1704], ["C", "2i", 0.188, 0.3271, 0.2979], ["C", "2i", 0.2709, 0.4884, 0.1153], ["C", "2i", 0.2762, 0.774, 0.4059], ["C", "2i", 0.3442, 0.4222, 0.2318], ["C", "2i", 0.3467, 0.9406, 0.2261], ["C", "2i", 0.4272, 0.8805, 0.343], ["H", "2i", 0.1659, 0.7769, 0.7049], ["H", "2i", 0.2443, 0.2766, 0.389], ["H", "2i", 0.296, 0.6623, 0.9086], ["H", "2i", 0.3976, 0.5647, 0.0682], ["H", "2i", 0.5244, 0.4473, 0.2714], ["F", "2i", 0.0967, 0.3725, 0.5869], ["F", "2i", 0.2472, 0.2529, 0.8152], ["F", "2i", 0.3518, 0.7123, 0.5172], ["F", "2i", 0.353, 0.0774, 0.6037], ["F", "2i", 0.4971, 0.042, 0.1663]], "relaxed_in": "r²SCAN+rVV10", "before_relaxation": {"source": "a measured one from the Crystallography Open Database", "space_group": "P-1", "cell": {"a": 6.375, "b": 8.046, "c": 10.918, "alpha": 90.13, "beta": 102.04, "gamma": 102.75}, "sites": [["Hg", "1a", 0, 0, 0], ["C", "2i", 0.024, 0.2004, 0.7685], ["C", "2i", 0.035, 0.6988, 0.7613], ["C", "2i", 0.0387, 0.4631, 0.0603], ["C", "2i", 0.0489, 0.7362, 0.3464], ["C", "2i", 0.1074, 0.6331, 0.8737], ["C", "2i", 0.1165, 0.9021, 0.1679], ["C", "2i", 0.1837, 0.328, 0.2923], ["C", "2i", 0.2606, 0.4852, 0.1167], ["C", "2i", 0.2684, 0.7763, 0.3994], ["C", "2i", 0.3317, 0.4197, 0.2293], ["C", "2i", 0.3345, 0.9376, 0.2256], ["C", "2i", 0.4122, 0.8779, 0.339], ["H", "2i", 0.1365, 0.7631, 0.72], ["H", "2i", 0.2318, 0.2848, 0.3695], ["H", "2i", 0.258, 0.6534, 0.9068], ["H", "2i", 0.3643, 0.5463, 0.0753], ["H", "2i", 0.4819, 0.4389, 0.2635], ["F", "2i", 0.0943, 0.3632, 0.5955], ["F", "2i", 0.2424, 0.2446, 0.8206], ["F", "2i", 0.3422, 0.7162, 0.5098], ["F", "2i", 0.3712, 0.0828, 0.6064], ["F", "2i", 0.4815, 0.0368, 0.1679]]}}, "values": {"formation_energy_eV_per_atom": -0.387, "energy_above_hull_meV_per_atom": 359, "cohesive_energy_eV_per_atom": 5.23, "band_gap_eV": 3.51, "gap_is_direct": false, "least_direct_gap_eV": 3.54, "density_g_per_cm3": 2.37, "volume_Å3_per_atom": 10.74, "magnetic_order": "none", "formation_energy_with_spin_orbit_eV_per_atom": -0.388, "band_gap_with_spin_orbit_eV": 3.5, "least_direct_gap_with_spin_orbit_eV": 3.53, "covalent_groups_of_non_metals_per_formula_unit": {"C6F5": 2, "C12H10": 1}, "dimensions_of_bonding": 0, "is_polar": false, "nearest_neighbours_Å": {"C–H": 1.08, "C–F": 1.33, "C–C": 1.38, "Hg–C": 2.06}, "neighbours": {"Hg": "2 C at 2.06 Å (180° apart) [4 more C at 3.02 to 3.03 Å]", "C1, C4, C9, C11 and C12": "1 F at 1.33 to 1.35 Å and 2 C at 1.38 to 1.39 Å", "C2, C5, C7, C8 and C10": "1 H at 1.08 Å and 2 C at 1.39 to 1.41 Å (C–C–C 119 to 122°)", "C3": "3 C (1 at 1.40, 1 at 1.41 and 1 at 1.48 Å)", "C6": "2 C at 1.38 Å (117° apart) and 1 Hg at 2.06 Å", "H1, H2, H3, H4 and H5": "1 C at 1.08 Å", "F1, F2, F3, F4 and F5": "1 C at 1.33 to 1.35 Å"}, "lowest_mixture_of_other_formulas": [{"formula": "C", "share_of_atoms": 0.533}, {"formula": "HF", "space_group": "Cmc2_1", "share_of_atoms": 0.444, "formation_energy_eV_per_atom": -1.678, "structure_is_from": "our own calculations"}, {"formula": "Hg", "share_of_atoms": 0.022}], "energy_above_that_mixture_meV_per_atom": 359}, "measured": ["Measured at an unlisted temperature: a = 6.375 Å, b = 8.046 Å, c = 10.918 Å, α = 90.13°, β = 102.04° and γ = 102.75° (Inorganic Chemistry, 2007; COD 4307499). The relaxed volume is 9.4% smaller. In the measured cell, the relaxed fractional coordinates put every atom but H within 0.13 Å of its measured place, and every H within 0.28 Å. A measured place of H is often rough, above all where it was found with X-rays, which hardly see H and put it too near the atom that it is bonded to.", "Measured: volume 11.86 Å³/atom (293 K, diffraction)."], "notes_on_the_results": {"notes": ["DFT reaches this structure both by itself and after a learned potential has taken the relaxation's first steps. No distortion of lower symmetry was looked for, except any that an order of spins or orbitals brings, so the crystal may be unstable against one.", "Its volume ends 9% smaller than in the measured structure from which it began. The calculation leaves out thermal and zero-point expansion.", "The strongest bonds, judged by their lengths, form separate HgC₁₂F₁₀ and C₁₂H₁₀ groups, and the shortest contact between those is H–H at 2.37 Å. That joins two of one kind of part, and not parts of different kinds. Between atoms other than H it is F–F at 2.84 Å.", "The formation energy is relative to solid Hg, graphite, H₂ molecules and F₂ molecules.", "No moments survive from a start with parallel spins.", "The band gap is indirect, from the zone-boundary point k = (0.5, −0.5, 0) to the zone-boundary point k = (0.5, 0, −0.5). The least direct gap lies at the zone-boundary point k = (0.5, 0, −0.5). Here k is in the reciprocal axes of the conventional cell."]}, "run_times": {"relaxation_and_ground_state": ["The learned potential PET-MAD, first guess at the structure, which DFT may not use (45 atoms): 43 s on 4 vCPUs (AMD EPYC).", "r²SCAN+rVV10 single point, 3 runs (45 atoms, 18 k-points): from 6 s to 13 s (spin-polarised) on 16 vCPUs (AMD EPYC), summing to 30 s.", "r²SCAN+rVV10 relaxation, 4 runs (45 atoms): from 6 s (18 k-points, 2 steps) to 22 s (90 k-points, 2 steps) on 16 vCPUs (AMD EPYC), summing to 60 s.", "r²SCAN+rVV10 single point with band energies, 3 runs (45 atoms, 18 k-points): from 9 s (bands at 45 k-points) to 21 s (bands at 113 k-points) on 16 vCPUs, summing to 46 s.", "r²SCAN+rVV10+SOC single point with band energies (45 atoms, 18 k-points, bands at 11 k-points): 17 s on 16 vCPUs (AMD EPYC).", "Together these used 44 vCPU-minutes."]}}